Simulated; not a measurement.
{"formula": "La3Al2", "space_group": "P4/mbm", "property": "orbital make-up of the electronic states", "method": {"name": "r²SCAN, with Löwdin's projections of the states", "program": "our DFT code", "known_error": "In our tests on 61 crystals, our DFT code and VASP agreed within 0.05 eV on a centre and 1 point on a share nine times in ten, but another choice of orbitals often changes a share by 10 to 60% of itself, and typically moves a centre by 0.1 eV, or by 0.3 for an early metal's d and 0.7 for a metal's p."}, "notes": ["Our DFT code projects the states on free atoms' orbitals, made orthogonal by Löwdin's method, and our own script averages over energy, so counts and shares are approximate.", "A shell's centre is the mean energy of the middle 80% of its filled states, over all its element's atoms, and its marks are the means around their 10% and 90% points. Its count includes its share of the bonds, so a formally empty shell has one too.", "Energies are from the Fermi level, and states are counted down to −12 eV, or −17 for La 5d and Al 3p. A shell may have gaps between its marks, so its centre is a mean and needn't be a level. Weight in a distant band can pull a mark far out, and the centre too.", "Densities of states are of both spins, and are converged to about 5%, except beside narrow peaks and in dips. Those at the Fermi level are averaged over about 0.1 eV, so beside a steep edge they take in its tail.", "The rest of the states lies in shells that aren't named, such as most elements' outer s, or in no orbital, as between the atoms. Most metals' empty p shells aren't projected on, so their neighbours' counts and shares take in part of that weight.", "The d shell of La is wide enough to take in part of the neighbours' states, so its weight in the filled states and at the Fermi level can be too high.", "The f shell of La is empty in the free atom, so its count is mixed in from other states, and its weight in the filled states and at the Fermi level depends much on the projection."], "values": {"filled_shells": {"La 5d": {"electrons_per_atom": 2.1, "centre_eV": -1.11, "lower_mark_eV": -3.9, "upper_mark_eV": -0.2}, "La 4f": {"electrons_per_atom": 0.1, "centre_eV": -0.69, "lower_mark_eV": -2.6, "upper_mark_eV": -0.1}, "Al 3p": {"electrons_per_atom": 2.2, "centre_eV": -1.21, "lower_mark_eV": -3.4, "upper_mark_eV": -0.3}}, "states_at_the_fermi_level_per_eV_per_atom": 0.97, "mean_states_per_eV_per_atom_in_ranges_from_the_fermi_level": {"−1.5 to 0 eV": 1.16, "−0.3 to 0 eV": 1.22, "0 to 0.3 eV": 0.86, "0 to 1.5 eV": 1.05}, "shares_at_the_fermi_level_percent": {"La 5d": 63, "Al 3p": 23, "La 4f": 5, "the rest": 8}, "states_at_the_fermi_level_per_eV_per_atom_of_its_element": {"La 5d": 1.01, "La 4f": 0.086, "Al 3p": 0.57}}, "structure": {"cell": {"a": 8.14, "c": 4.762}, "sites": [["La", "2a", 0, 0, 0], ["La", "4h", 0.174, 0.674, 0.5], ["Al", "4g", 0.3856, 0.8856, 0]], "relaxed_in": "r²SCAN", "starting_structure": "a calculated one from the Alexandria database"}, "ground_state": {"method": "r²SCAN", "program": "our DFT code", "energy_above_hull_meV_per_atom": 75, "magnetic_order": "none"}, "notes_on_the_results": {"notes": ["Within 1.5 eV of the Fermi level the density of states, per eV and atom and averaged over about 0.1 eV, is highest (2.09) at +0.60 eV. It stays above half of that from +0.38 to +0.83 eV. Within 1.5 eV of the Fermi level it is lowest (0.52) at +1.25 eV.", "The remaining notes are on the crystal's structure and ground state.", "Another structure of this formula, one from Alexandria in space group Immm, lies 65 meV per atom below the crystal."]}, "run_times": {"this_property": ["Our DFT code, r²SCAN single point with density of states (10 atoms, 200 k-points, 896-point k-mesh for the density of states): 31 s on 16 vCPUs (Intel Xeon)."]}}